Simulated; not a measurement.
{"film": "amorphous In–Ga oxide (In:Ga = 2:1)", "defect": "one added H", "series": "Added H atoms in amorphous In–Ga oxide (In:Ga = 2:1), from site to site", "method": "Plane-wave PAW DFT in our DFT code, at the one k-point (¼, ¼, ¼) and at the film's own fixed lattice. r²SCAN found the structures, with the middle of a smooth cutoff at 330 eV in the searches and then at 540 eV. HSE06, DD-PBE0 and HISS are single points at those structures, at 510 eV. DD-PBE0 has 1/ε∞ = 0.259 of exact exchange, by the film's calculated ε∞, and HISS is a double range-separated hybrid. An even number of electrons was relaxed without spin, and then tested for a lower magnetic state in r²SCAN, but in the hybrids only at saddles with a narrow gap. \"HSE06, relaxed\" is no single point, but has each structure converged again in HSE06. At each charge DFT relaxed starting structures about the site, and for a full shell that stayed there a learned potential proposed more. The lowest form at the site was taken, which needn't be the lowest in the cell. Where hops were searched, it then settled, step by step, into any lower minimum that it reaches with its electrons kept, either over less than 0.2 eV or, if that minimum is no hop away, by a way no higher than its lowest hop. Values are for the settled form unless they say otherwise. H was searched throughout one sphere, of radius 3.5 Å about an O, so its forms lie at different places. At +1 it's a hydroxyl. At −1 it was searched as H⁻ on metal, and separately as a hydroxyl beside two electrons that metals trap within 4.2 Å of the H, and a level takes the lower of those in each method unless it says otherwise. That second search mostly began by drawing two metals together as the O between them made way. It had no learned potential, hops or settling, so how fast its form arises is unknown, and charge 0 wasn't started from it. A hop moves an O or H by over 1.5 Å to another site, or changes what an H is bonded to. It keeps any trapped electrons at every minimum and saddle on its way, and in r²SCAN has a barrier back of at least 0.15 eV. Its barrier is r²SCAN's highest saddle over the start, with no zero-point energy or correction for images. Where it has several, those within 0.1 eV of that one were tested too, and some lower ones, as where its prefactor is large. Its rate adds the waiting time over any of them that lengthens the wait by a quarter or more in some method. An untested one may still be the slowest. A rate is along that one way, and counts no time in any minimum but the start. A hop's end may fall further. A single hop may be undone, so these aren't the activation energies of diffusion. Climbing-image nudged elastic bands (NEBs) ran towards the likeliest neighbouring minima. A saddle was sought at each hump, and any that converged was relaxed down both sides, until saddles, or NEBs with no hump, joined the two ends, or a few rounds had run. The lowest hops found are given, with each sort of end in turn. Rates are from harmonic transition-state theory with quantum modes and no thermal expansion, times Skodje and Truhlar's tunnelling factor for a parabolic barrier. A prefactor is one saddle's rate divided by exp(−barrier/kT), so it includes the zero-point energy, which the barrier leaves out. Every method's rate has r²SCAN's prefactor, in which any other mode within 15 cm⁻¹ of zero counts as 15. The modes are the whole cell's, at the lower cutoff. Structures and charges are r²SCAN's. In, Ga and Zn count as bonded to O within 2.65, 2.35 and 2.5 Å, and to H within 2.45, 2.2 and 2.25. A bond to O is broken or made if it passes that by 0.15 Å on both sides. Coordinates are in Å from the O, the vacant site, the H or the middle of two H.", "film's_making": "The film is modelled by 8 cubic, periodic and stoichiometric cells of 180 atoms, with no surface and no hydrogen of their own. A learned potential cooled each from a melt, at 10 K/ps from 1,900 to 700 K, at no pressure. r²SCAN relaxed the cells to zero pressure, though a cube keeps a shear stress of about 1 GPa, and aged them: it put a vacancy (neutral, and +2) or a proton at each O, or a hydride beside each metal atom, relaxed, undid that and relaxed again, and kept any form that was over 0.04 eV lower with no O–O or metal–metal bond. A wider search can still find lower ones. A sputtered or ALD film isn't made so, and its structure may differ.", "known_errors": "At 34 sites r²SCAN's search was repeated with twice the effort and another seed. Of their 50 lowest barriers, 37 stayed within 0.05 eV. The rest moved by a median of 24%, and three several-fold, mostly as the defect began in another form. At the full cutoff and with opposite finite differences, 12 hops' r²SCAN prefactors moved by 0.08 of a decade (root mean square; 20%), but the harmonic approximation itself wasn't tested. Converged again in cells eight times as large, in r²SCAN at the lower cutoff, 61 barriers moved by 0.10 eV (root mean square; 12% of their mean), and most where the defect rearranges the film widely. Nine more had saddles whose filled level lay over r²SCAN's conduction edge or within 0.3 eV of it, and at least four of those ionised. Even with their electrons kept at the defect, the nine fell by 25% on average (17% in HSE06 at those structures), and two by over 75%. At the same structures, 31 r²SCAN barriers differed in VASP by 0.05 eV (root mean square; 6%). Against the RPA at the same structures, 36 barriers of defects with H were on average 12% lower in r²SCAN, and 7 to 8% in HSE06 and DD-PBE0, while HISS's scattered by 12%. For 24 of bare vacancies, the root mean square difference was 5% in HSE06 and DD-PBE0, 10% in r²SCAN and 14% in HISS. ", "lab_check": "We found no measurement of single hops in a film, or of H⁻'s, so only H⁺'s long-range diffusion was tested. For H⁺ in crystalline In₂O₃, HSE06's diffusivity at 450 °C was 6 times the measured one, within our bar of 30 times, but its activation energy was 44% (0.21 eV) too high, which misses our bar of 25%. In amorphous InGaZnO₄, HSE06's diffusivity (a geometric mean of eight cells) was off from four measured ones by a factor of 12 (from the logarithms' root mean square), within the bar of 30, being about 12 times too low at 100 °C and 19 times too high at 400. Its activation energy was 54% (0.44 eV) over the slope through those four, which misses the bar of 25%, and the other methods' were 46 to 68% over. The search was widened after the first comparison, in which HSE06 had a factor of 14 and 61%. The four are from one study, by way of a later paper's figure, of films rich in H whose ratio we took to be 1:1:1, and don't lie on one line: deuterium's slope up to 200 °C is 0.89 eV, and H's from 300 °C is 1.29. In crystalline ZnO, where we set no bar as measured slopes disagree, HSE06's diffusivity at 300 °C was about 85 times two measured ones, which traps may lower. Models of films' anneals and transistors' drift that were built on like calculations have missed their tests against measurements.", "cell": {"atoms": "In48 Ga24 O108", "side_Å": 13.21, "film's_density_g/cm³": 6.44}, "site": "cell 7, site 147, an O that was chosen at random, apart from its cell's others", "charges": [{"charge": "+1", "start": {"hydrogen_is": "a hydroxyl", "hydrogen": [{"nearest_O_Å": 0.971, "next_O_Å": 2.48, "between_those_O_Å": 2.89, "nearest_O's_metals": "Ga at 2.04 Å (6 O), In at 2.32 Å (5 O), In at 2.39 Å (6 O)", "Bader_charge_e": 0.58}]}, "search": "14 relaxations at neighbouring places, 31 NEBs and 41 saddles", "hops": [{"hop": "the proton moves to another O", "saddles_on_the_way": 2, "at_the_highest": "H turns on its O", "H_moves_Å": [2.81], "film's_change": {"furthest_move": "Ga by 0.41 Å", "bonds_broken": "1 In–O and 1 Ga–O"}, "saddle": {"its_unstable_mode_moves_most": "H", "hydrogen": [{"nearest_O_Å": 0.967, "next_O_Å": 2.09, "between_those_O_Å": 2.84, "nearest_O's_metals": "In at 2.19 Å (5 O), In at 2.21 Å (6 O)", "Bader_charge_e": 0.54}], "atoms_within_3.5_Å_of_the_moving_H_xyz": "H 0.00 0.00 0.00; O -0.37 0.89 0.12; O 1.53 -0.76 -1.21; Ga 2.07 0.22 0.31; O 0.81 -2.02 1.07; In -2.42 0.14 -0.10; In 0.12 -2.37 -0.97; O -1.87 -1.60 -1.12; O 1.60 0.94 2.07; In -0.55 1.88 2.08; O -2.44 0.56 1.96; O 2.87 1.90 -0.04; O -2.65 1.54 -1.62", "imaginary_wavenumber_cm⁻¹": 502}, "end": {"hydrogen_is": "a hydroxyl", "hydrogen": [{"nearest_O_Å": 0.994, "next_O_Å": 1.7, "between_those_O_Å": 2.64, "nearest_O's_metals": "Ga at 1.91 Å (5 O), In at 2.28 Å (5 O)", "Bader_charge_e": 0.59}]}, "end_over_the_start_eV": {"r²SCAN": 0.2, "HSE06": 0.12, "DD-PBE0": 0.11, "HISS": 0.03, "HSE06, relaxed": 0.1}, "barrier_eV": {"r²SCAN": 0.77, "HSE06": 0.74, "DD-PBE0": 0.74, "HISS": 0.67, "HSE06, relaxed": 0.73}, "barrier's_range_across_methods": {"eV": 0.1, "percent_of_their_mean": 14}, "zero-point_change_eV": 0.01, "rates": {"100 °C": {"prefactor_THz": 8.2, "log10_of_the_rate_per_second": {"r²SCAN": 2.5, "HSE06": 2.9, "DD-PBE0": 3.0, "HISS": 3.9, "HSE06, relaxed": 3.1}, "range_in_decades": 1.3, "H's_rate_over_D's": 1.5}, "250 °C": {"prefactor_THz": 8.8, "log10_of_the_rate_per_second": {"r²SCAN": 5.5, "HSE06": 5.8, "DD-PBE0": 5.9, "HISS": 6.5, "HSE06, relaxed": 5.9}, "range_in_decades": 1.0, "H's_rate_over_D's": 1.4}, "400 °C": {"prefactor_THz": 9.1, "log10_of_the_rate_per_second": {"r²SCAN": 7.2, "HSE06": 7.4, "DD-PBE0": 7.5, "HISS": 7.9, "HSE06, relaxed": 7.5}, "range_in_decades": 0.7, "H's_rate_over_D's": 1.4}}}, {"hop": "the proton moves to another O", "saddles_on_the_way": 2, "H_moves_Å": [1.7], "film's_change": {"furthest_move": "O by 0.78 Å", "move_over_0.5_Å": "1 O", "bonds_broken": "1 Ga–O", "bonds_made": "1 Ga–O"}, "saddle": {"its_unstable_mode_moves_most": "H", "hydrogen": [{"nearest_O_Å": 1.175, "next_O_Å": 1.33, "between_those_O_Å": 2.43, "nearest_O's_metals": "Ga at 2.04 Å (5 O), In at 2.18 Å (6 O), In at 2.26 Å (6 O)", "Bader_charge_e": 0.61}], "atoms_within_3.5_Å_of_the_moving_H_xyz": "H 0.00 0.00 0.00; O -1.04 0.24 -0.50; O 0.75 -0.32 1.04; In -1.39 -1.32 1.10; In -0.70 2.39 -0.35; O -0.79 2.10 1.72; O -0.93 -2.77 -0.31; Ga 2.63 -0.94 1.12; In 0.47 0.81 2.93; Ga -2.28 0.20 -2.11; O 2.48 -1.89 -0.57; O 2.66 0.93 -1.63; O -1.42 -0.45 2.96; O -1.41 -1.29 -2.82; O 1.46 3.09 0.25", "imaginary_wavenumber_cm⁻¹": 1069}, "end": {"hydrogen_is": "a hydroxyl", "hydrogen": [{"nearest_O_Å": 0.97, "next_O_Å": 2.37, "between_those_O_Å": 2.64, "nearest_O's_metals": "Ga at 2.05 Å (5 O), In at 2.25 Å (6 O), In at 2.27 Å (6 O)", "Bader_charge_e": 0.6}]}, "end_over_the_start_eV": {"r²SCAN": 0.39, "HSE06": 0.44, "DD-PBE0": 0.44, "HISS": 0.49, "HSE06, relaxed": 0.44}, "barrier_eV": {"r²SCAN": 0.82, "HSE06": 0.91, "DD-PBE0": 0.92, "HISS": 1.07, "HSE06, relaxed": 0.91}, "barrier's_range_across_methods": {"eV": 0.25, "percent_of_their_mean": 27}, "zero-point_change_eV": -0.15, "rates": {"100 °C": {"prefactor_THz": 430.0, "log10_of_the_rate_per_second": {"r²SCAN": 3.5, "HSE06": 2.4, "DD-PBE0": 2.2, "HISS": 0.1, "HSE06, relaxed": 2.3}, "range_in_decades": 3.4, "H's_rate_over_D's": 5.6}, "250 °C": {"prefactor_THz": 91.0, "log10_of_the_rate_per_second": {"r²SCAN": 6.0, "HSE06": 5.2, "DD-PBE0": 5.1, "HISS": 3.6, "HSE06, relaxed": 5.2}, "range_in_decades": 2.4, "H's_rate_over_D's": 3.3}, "400 °C": {"prefactor_THz": 43.0, "log10_of_the_rate_per_second": {"r²SCAN": 7.5, "HSE06": 6.8, "DD-PBE0": 6.7, "HISS": 5.6, "HSE06, relaxed": 6.8}, "range_in_decades": 1.9, "H's_rate_over_D's": 2.6}}}, {"hop": "the proton moves to another O", "saddles_on_the_way": 1, "H_moves_Å": [1.99], "film's_change": {"furthest_move": "O by 0.25 Å"}, "saddle": {"its_unstable_mode_moves_most": "H", "hydrogen": [{"nearest_O_Å": 1.228, "next_O_Å": 1.28, "between_those_O_Å": 2.4, "nearest_O's_metals": "Ga at 2.11 Å (6 O), In at 2.13 Å (5 O), In at 2.30 Å (6 O)", "Bader_charge_e": 0.6}], "atoms_within_3.5_Å_of_the_moving_H_xyz": "H 0.00 0.00 0.00; O 0.84 -0.81 -0.37; O -0.53 0.61 1.00; Ga 1.30 0.04 1.50; In -0.38 -2.52 0.02; O 1.24 1.89 -1.46; In -2.68 0.00 0.94; O 0.39 -2.05 2.05; O -2.37 -1.75 -0.12; O 2.28 1.73 1.08; Ga 1.49 2.98 -0.01; O -2.98 1.40 -0.56", "imaginary_wavenumber_cm⁻¹": 1356}, "end": {"hydrogen_is": "a hydroxyl", "hydrogen": [{"nearest_O_Å": 0.979, "next_O_Å": 1.93, "between_those_O_Å": 2.79, "nearest_O's_metals": "Ga at 2.16 Å (6 O), In at 2.19 Å (5 O), In at 2.29 Å (6 O)", "Bader_charge_e": 0.62}]}, "end_over_the_start_eV": {"r²SCAN": -0.2, "HSE06": -0.22, "DD-PBE0": -0.22, "HISS": -0.24, "HSE06, relaxed": -0.22}, "barrier_eV": {"r²SCAN": 0.83, "HSE06": 0.85, "DD-PBE0": 0.86, "HISS": 0.94, "HSE06, relaxed": 0.83}, "barrier's_range_across_methods": {"eV": 0.11, "percent_of_their_mean": 13}, "zero-point_change_eV": -0.14, "rates": {"100 °C": {"prefactor_THz": 5500.0, "log10_of_the_rate_per_second": {"r²SCAN": 4.5, "HSE06": 4.3, "DD-PBE0": 4.1, "HISS": 3.1, "HSE06, relaxed": 4.5}, "range_in_decades": 1.5, "H's_rate_over_D's": 9.7}, "250 °C": {"prefactor_THz": 730.0, "log10_of_the_rate_per_second": {"r²SCAN": 6.9, "HSE06": 6.7, "DD-PBE0": 6.6, "HISS": 5.8, "HSE06, relaxed": 6.8}, "range_in_decades": 1.1, "H's_rate_over_D's": 3.9}, "400 °C": {"prefactor_THz": 310.0, "log10_of_the_rate_per_second": {"r²SCAN": 8.3, "HSE06": 8.1, "DD-PBE0": 8.1, "HISS": 7.5, "HSE06, relaxed": 8.2}, "range_in_decades": 0.8, "H's_rate_over_D's": 2.8}}}]}, {"charge": "−1", "start": {"hydrogen_is": "H on metal", "hydrogen": [{"nearest_O_Å": 2.522, "its_metals": "Ga at 1.57 Å (3 O)", "Bader_charge_e": -0.44}]}, "search": "22 relaxations at neighbouring places, 18 NEBs and 25 saddles", "ionising": "It can give electrons to the conduction band, as it becomes a hydroxyl. In r²SCAN the lowest such way found has its top 1.11 eV over the start. That is only an upper bound, and has no rate, since the band lies well over its true edge at this k-point.", "hops": [{"hop": "H moves among the metals", "saddles_on_the_way": 1, "H_moves_Å": [1.54], "film's_change": {"furthest_move": "O by 0.87 Å", "move_over_0.5_Å": "2 O", "bonds_broken": "2 In–O", "bonds_made": "2 In–O and 1 Ga–O"}, "saddle": {"its_unstable_mode_moves_most": "H", "hydrogen": [{"nearest_O_Å": 2.54, "its_metals": "In at 2.19 Å (6 O)", "Bader_charge_e": -0.54}], "atoms_within_3.5_Å_of_the_moving_H_xyz": "H 0.00 0.00 0.00; In 1.81 0.46 -1.14; Ga 0.85 1.49 1.47; Ga -1.79 -1.36 -0.38; O 2.32 0.42 0.94; O -1.87 -0.88 1.51; O 1.39 -1.49 -1.77; O -2.49 0.49 -0.94; O 1.18 2.46 -0.53; O 0.26 1.10 -2.64; Ga -0.41 -1.43 2.49; O 0.33 0.25 2.94; O -0.80 2.34 1.64; O -0.81 -2.92 0.07; In 1.41 -2.73 -0.09; In -2.55 1.12 1.38; O 1.17 -2.26 1.94; O -1.50 -1.63 -2.42; In -1.73 0.58 -2.90", "imaginary_wavenumber_cm⁻¹": 294}, "end": {"hydrogen_is": "H on metal", "hydrogen": [{"nearest_O_Å": 2.438, "its_metals": "Ga at 1.66 Å (4 O), In at 2.32 Å (6 O)", "Bader_charge_e": -0.49}]}, "end_over_the_start_eV": {"r²SCAN": 0.55, "HSE06": 0.57, "DD-PBE0": 0.57, "HISS": 0.66}, "barrier_eV": {"r²SCAN": 0.76, "HSE06": 0.76, "DD-PBE0": 0.77, "HISS": 0.9, "HSE06, relaxed": 0.76}, "barrier's_range_across_methods": {"eV": 0.14, "percent_of_their_mean": 18}, "zero-point_change_eV": -0.08, "rates": {"100 °C": {"prefactor_THz": 31.0, "log10_of_the_rate_per_second": {"r²SCAN": 3.2, "HSE06": 3.2, "DD-PBE0": 3.0, "HISS": 1.3, "HSE06, relaxed": 3.2}, "range_in_decades": 1.9, "H's_rate_over_D's": 2.0}, "250 °C": {"prefactor_THz": 17.0, "log10_of_the_rate_per_second": {"r²SCAN": 5.9, "HSE06": 5.9, "DD-PBE0": 5.8, "HISS": 4.6, "HSE06, relaxed": 5.9}, "range_in_decades": 1.4, "H's_rate_over_D's": 1.6}, "400 °C": {"prefactor_THz": 13.0, "log10_of_the_rate_per_second": {"r²SCAN": 7.4, "HSE06": 7.4, "DD-PBE0": 7.3, "HISS": 6.4, "HSE06, relaxed": 7.4}, "range_in_decades": 1.1, "H's_rate_over_D's": 1.4}}, "notes": ["At the end, relaxing in HSE06 led to another structure, with a move of 0.7 Å, so that has no value."]}, {"hop": "H moves among the metals", "saddles_on_the_way": 1, "H_moves_Å": [2.57], "film's_change": {"furthest_move": "O by 1.61 Å", "move_over_0.5_Å": "4 O and 1 Ga", "bonds_broken": "2 In–O and 1 Ga–O", "bonds_made": "1 In–O and 1 Ga–O"}, "saddle": {"its_unstable_mode_moves_most": "H", "hydrogen": [{"nearest_O_Å": 2.335, "its_metals": "Ga at 1.71 Å (4 O), In at 1.88 Å (4 O)", "Bader_charge_e": -0.46}], "atoms_within_3.5_Å_of_the_moving_H_xyz": "H 0.00 0.00 0.00; Ga -1.69 -0.09 0.24; In 1.70 -0.77 0.27; O 1.71 0.35 -1.55; O -1.13 -1.36 1.53; O -1.52 0.01 -1.85; O -1.47 1.12 1.67; Ga 0.22 -0.12 -2.56; Ga -0.38 0.01 2.79; O 1.37 -0.69 2.39; O 1.84 1.81 1.28; In 1.97 2.27 -0.74; O 1.71 -2.72 -0.50; O 0.23 2.74 -2.10", "imaginary_wavenumber_cm⁻¹": 78}, "end": {"hydrogen_is": "H on metal", "hydrogen": [{"nearest_O_Å": 2.433, "its_metals": "Ga at 1.67 Å (4 O), In at 2.06 Å (4 O)", "Bader_charge_e": -0.46}]}, "end_over_the_start_eV": {"r²SCAN": 0.67, "HSE06": 0.6, "DD-PBE0": 0.6, "HISS": 0.57, "HSE06, relaxed": 0.59}, "barrier_eV": {"r²SCAN": 0.92, "HSE06": 0.84, "DD-PBE0": 0.85, "HISS": 0.85, "HSE06, relaxed": 0.84}, "barrier's_range_across_methods": {"eV": 0.09, "percent_of_their_mean": 10}, "zero-point_change_eV": 0.01, "rates": {"100 °C": {"prefactor_THz": 1.5, "log10_of_the_rate_per_second": {"r²SCAN": -0.3, "HSE06": 0.9, "DD-PBE0": 0.8, "HISS": 0.7, "HSE06, relaxed": 0.9}, "range_in_decades": 1.2, "H's_rate_over_D's": 1.1}, "250 °C": {"prefactor_THz": 1.7, "log10_of_the_rate_per_second": {"r²SCAN": 3.3, "HSE06": 4.1, "DD-PBE0": 4.1, "HISS": 4.0, "HSE06, relaxed": 4.2}, "range_in_decades": 0.8, "H's_rate_over_D's": 1.1}, "400 °C": {"prefactor_THz": 1.7, "log10_of_the_rate_per_second": {"r²SCAN": 5.3, "HSE06": 6.0, "DD-PBE0": 5.9, "HISS": 5.9, "HSE06, relaxed": 6.0}, "range_in_decades": 0.6, "H's_rate_over_D's": 1.1}}}]}], "note_on_the_runs": "A run of rough relaxations has up to four, with the time of all and the steps of the longest.", "run_times": ["rough r²SCAN relaxations of a search, in our DFT code, 10 runs (181 atoms): 238 to 1,006 s each on 8 vCPUs (AMD EPYC, Intel Xeon).", "rough r²SCAN bands, with their saddles and descents, in our DFT code, 49 runs (181 atoms): 88 to 2,665 s each on 8 vCPUs (AMD EPYC, Intel Xeon).", "r²SCAN saddle search and single point, in our DFT code, 6 runs (181 atoms): 211 to 386 s each on 8 vCPUs (AMD EPYC).", "single points in HSE06, DD-PBE0, HISS, with the search for lower states, in our DFT code, 10 runs (181 atoms): 38 to 42 s each on one H200.", "HSE06 saddle search and single point, in our DFT code, 5 runs (181 atoms): 29 to 50 s each on one H200.", "r²SCAN relaxation and single point, in our DFT code, 5 runs (181 atoms): 191 to 250 s each on 8 vCPUs (AMD EPYC).", "HSE06 relaxation and single point, in our DFT code, 5 runs (181 atoms): 21 to 31 s each on one H200.", "the whole cell's rough r²SCAN force constants, by finite differences, in our DFT code, 7 runs (181 atoms): 175 to 200 s each on one H200."]}